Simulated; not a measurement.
{"formula": "Tb3Cu3Sb4", "space_group": "I-43d", "property": "lattice thermal conductivity", "of": {"temperature_K": 600}, "method": {"name": "the phonons' Boltzmann equation with three-phonon, four-phonon and isotope scattering, and wave-like tunnelling between branches, on forces from r²SCAN", "program": "Our DFT code, phono3py 4.13 and FourPhonon 1.3, with our own scripts for the force constants", "known_error": "In our test of r²SCAN near 300 K on 44 crystals that are bonded in three dimensions, it lay typically 13% above single crystals' measured values and 50% above polycrystals', and one in ten was off by a factor of 2."}, "notes": ["The crystal is taken as perfectly ordered, and any mixing of its elements on one kind of site, as in a solid solution, would usually lower the conductivity, and greatly if their masses differ widely.", "The conductivity is a mean over directions, for the perfect lattice as it is at 0 K, whether or not that survives to this temperature.", "The force constants were fitted to the forces in 50 randomly displaced supercells, with Born charges found by perturbation theory in our DFT code with r²SCAN.", "The strongest bonds set the cubic forces' share, which says little of a loosely held atom.", "The carriers' medians are weighted by the heat that each mode carries, and that of the free path needn't be the product of the other two. These medians follow whichever modes still carry the heat, so more scattering can raise them.", "Branches are counted from the lowest at each wavevector.", "The phonons' mesh has 343 wavevectors, and a listed mode's share of the heat is that of all its equivalent wavevectors together. The modes nearest Γ also stand for the longer waves that the mesh misses, so their shares, and those of the lowest frequencies, depend on the mesh.", "Tunnelling between branches is in the conductivity, and is left out of the shares of the heat and of the medians.", "The 4f levels of Tb, which scatter phonons and hold heat in a real crystal, are left out.", "Wavevectors q are in the reciprocal axes of the conventional cell.", "Our tests of these vibrations against measurement had no crystal with a partly filled 4f shell in the core.", "The values leave out spin–orbit coupling.", "The remaining notes are on the crystal's structure and ground state.", "Tb is calculated as trivalent, with its 4f electrons held in the core, so their moment and levels are left out. Its PAW file is pslibrary's, regenerated with an added f projector that was set by agreement with VASP.", "With spin–orbit coupling a gap in r²SCAN is usually too narrow, so it needn't be nearer the real one than the gap without.", "The ground state's values with spin–orbit coupling are our DFT code's without it, plus the changes that VASP finds in r²SCAN, since our DFT code can't add it with our PAW files that hold 4f electrons in the core."], "caution": "The crystal's structure or ground state is in some doubt; see the notes after the results.", "structure": {"cell": {"a": 9.564}, "sites": [["Tb", "12a", 0.375, 0, 0.25], ["Cu", "12b", 0.875, 0, 0.25], ["Sb", "16c", 0.0787, 0.0787, 0.0787]], "relaxed_in": "r²SCAN", "starting_structure": "a calculated one from the Materials Project"}, "values": {"conductivity_W_per_m_K": 1.1, "isotopically_pure_conductivity_W_per_m_K": 1.1, "conductivity_in_100_nm_grains_W_per_m_K": 0.93, "frequency_below_which_heat_is_carried_in_100_nm_grains_cm-1": {"50%": 43, "90%": 119}, "percent_of_heat_by_the_lowest_three_branches_in_100_nm_grains": 67, "lattice_thermal_diffusivity_mm2_per_s": 0.61, "isochoric_heat_capacity_MJ_per_m3_K": 1.88, "heat_carriers": {"median_free_path_nm": 16, "median_speed_km_per_s": 2.2, "median_lifetime_ps": 5.6, "percent_of_heat_capacity_that_carries_half_the_heat": 0.5}, "frequency_below_which_heat_is_carried_cm-1": {"50%": 37, "90%": 111}, "percent_of_heat_by_frequency_cm-1": {"0 to 20": 23, "20 to 40": 28, "40 to 60": 24, "60 to 80": 7, "80 to 100": 5, "100 to 120": 5, "120 to 140": 6, "over 140": 2}, "percent_of_heat_by_branch": {"1": 26, "2": 25, "3": 24, "4": 3, "5": 0, "6": 0, "7 to 60": 22}, "modes_that_carry_the_most_heat": [{"branch": 1, "at": "q = (1/7, 1/7, 0)", "equivalent_wavevectors": 12, "frequency_cm-1": 18, "speed_km_per_s": 2.4, "lifetime_ps": 33, "percent_of_heat": 12.1}, {"branch": 3, "at": "q = (1/7, 1/7, 0)", "equivalent_wavevectors": 12, "frequency_cm-1": 29, "speed_km_per_s": 4.1, "lifetime_ps": 11, "percent_of_heat": 11.5}, {"branch": 2, "at": "q = (1/7, 1/7, 0)", "equivalent_wavevectors": 12, "frequency_cm-1": 18, "speed_km_per_s": 2.4, "lifetime_ps": 29, "percent_of_heat": 10.8}, {"branch": 3, "at": "q = (2/7, 1/7, 1/7)", "equivalent_wavevectors": 24, "frequency_cm-1": 50, "speed_km_per_s": 3.7, "lifetime_ps": 5.0, "percent_of_heat": 6.2}, {"branch": 2, "at": "q = (2/7, 1/7, 1/7)", "equivalent_wavevectors": 24, "frequency_cm-1": 30, "speed_km_per_s": 2.2, "lifetime_ps": 8.2, "percent_of_heat": 3.8}, {"branch": 3, "at": "q = (2/7, 0, 0)", "equivalent_wavevectors": 6, "frequency_cm-1": 41, "speed_km_per_s": 3.9, "lifetime_ps": 8.8, "percent_of_heat": 3.5}, {"branch": 1, "at": "q = (2/7, 1/7, 1/7)", "equivalent_wavevectors": 24, "frequency_cm-1": 29, "speed_km_per_s": 2.2, "lifetime_ps": 6.7, "percent_of_heat": 3.0}, {"branch": 2, "at": "q = (3/7, 2/7, 1/7)", "equivalent_wavevectors": 48, "frequency_cm-1": 43, "speed_km_per_s": 1.9, "lifetime_ps": 4.5, "percent_of_heat": 2.5}], "heat_capacity_weighted_anharmonic_linewidth_percent_of_frequency": 2.8, "cubic_forces_at_classical_thermal_displacements_percent_of_harmonic": 25, "four_phonon_percent_of_heat_carrying_phonons_scattering": 8, "tunnelling_percent_of_conductivity": 17}, "ground_state": {"method": "r²SCAN", "program": "our DFT code", "energy_above_hull_meV_per_atom": 0, "magnetic_order_without_4f_moments": "none"}, "notes_on_the_results": {"notes": ["The conductivity would be 8% higher without four-phonon scattering, and unchanged in the relaxation-time approximation.", "Our own correction for the longest sound waves, which phono3py's mesh samples poorly, gives 15% of the conductivity.", "The grains' walls are taken to scatter every phonon. The conductivity in grains includes 0.20 W/(m K) of tunnelling, which was calculated again with the walls' scattering added to the modes' widths.", "Tunnelling isn't calculated again for the mean values without four-phonon scattering and with one isotope of each element, but is held at 0.20 W/(m K).", "By the fitted force constants, the lowest optical mode at Γ is 65 cm⁻¹, with 79% of its kinetic energy on Tb and 16% on Sb; and the lowest mode of the waves that double the cell, at N, is 52 cm⁻¹, moving the atoms mostly across the wavevector, with 56% of its kinetic energy on Tb, 29% on Sb and 15% on Cu. A mode can be low because its atoms are heavy, so these shares needn't show which atom is held most loosely.", "A separate calculation of its harmonic spectrum, by frozen waves, found no imaginary mode at its own wavevectors.", "The remaining notes are on the crystal's structure and ground state.", "The ground state's band edges weren't searched for again with spin–orbit coupling, so its gap with that may be too wide.", "Without spin–orbit coupling, a narrow gap in r²SCAN of a compound of Sb, Te, Hg or Tl can be too wide as well as too narrow."]}, "run_times": {"this_property": ["Drawing of randomly displaced supercells: 1 s on 4 vCPUs (AMD EPYC).", "Our DFT code, r²SCAN single point, 54 runs: from 28 s (80 atoms, 2×2×2 k-mesh) to 6.4 min (100 atoms, 36 k-points) on 16 vCPUs, summing to 1.8 h.", "Our DFT code, r²SCAN DFPT permittivity and Born charges with their ground state (20 atoms, 5×5×5 k-mesh, 10×10×10 k-mesh for the field's response in a reduced basis): 3.7 min on 16 vCPUs (AMD EPYC).", "phono3py and FourPhonon, phonon Boltzmann transport with three-phonon scattering and randomly sampled four-phonon processes, after a fit of force constants to given forces (20 atoms, 343 three-phonon q-points): 68 s on 16 vCPUs (Intel Xeon).", "Together these used 29 vCPU-hours."]}}